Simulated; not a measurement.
{"formula": "Cu3AuAl2", "space_group": "C2/m", "property": "plasma frequency and Fermi velocity", "method": {"name": "r²SCAN", "program": "The DFT code and BoltzTraP2 26.3.1", "known_error": "In our tests on 28 metals, its plasma frequencies missed the measured ones by 13% in the median and were mostly too high, most of all in the magnets Fe and FeSn, at 1.7 and 2.6 times the measured."}, "notes": ["BoltzTraP2 interpolated the bands from 2678 irreducible k-points. The sums over the Fermi surface are at 300 K, without spin–orbit coupling. The plasma frequency is Drude's, unscreened. All electrons are taken to have one mean free path λ, which isn't calculated. Correlations that make electrons heavier are left out."], "structure": {"cell": {"a": 11.986, "b": 3.924, "c": 7.905, "beta": 119.03}, "sites": [["Cu", "4i", 0.0465, 0, 0.3878], ["Cu", "4i", 0.2868, 0, 0.6059], ["Cu", "4i", 0.3852, 0, 0.3865], ["Au", "4i", 0.137, 0, 0.1184], ["Al", "4i", 0.1981, 0, 0.839], ["Al", "4i", 0.4785, 0, 0.1596]], "relaxed_in": "r²SCAN", "starting_structure": "a calculated one from the Alexandria database"}, "values": {"plasma_frequency_eV": 6.35, "rms_fermi_velocity_1e5_m_per_s": 9.93, "resistivity_times_mean_free_path_1e-16_ohm_m2": 12.5, "lowest_plasma_frequency_eV": 5.62, "highest_plasma_frequency_eV": 6.93, "resistivity_times_mean_free_path_along_best_axis_1e-16_ohm_m2": 10.8, "resistivity_times_mean_free_path_along_worst_axis_1e-16_ohm_m2": 15.1}, "ground_state": {"method": "r²SCAN", "program": "dft", "energy_above_hull_meV_per_atom": 95, "magnetic_order": "none"}, "notes_on_the_results": {"notes": ["The plasma frequency is 6.93 eV along b, 6.45 at 7° from c and 5.62 at 7° from the normal to the bc plane, with a root mean square of 6.35. On their own k-mesh, these sums have 0.21 states per eV and atom at the Fermi level.", "The resistivity times λ is 10.8 × 10⁻¹⁶ Ω m² along b, 12.2 at 6° from c and 15.1 at 6° from the normal to the bc plane, with a harmonic mean of 12.5."]}, "run_times": {"this_property": ["r²SCAN single point with band energies, 9 runs (12 atoms, 288 k-points): from 14 s (bands at 320 k-points) to 41 s (bands at 893 k-points) on 16 vCPUs, summing to 4.1 min.", "BoltzTraP2, band interpolation and Boltzmann transport, 4 runs (12 atoms, 6 bands): from 17 s (947 irreducible k-points) to 47 s (2,678 irreducible k-points) on 4 vCPUs, summing to 1.9 min.", "Together these used 73 vCPU-minutes."]}}